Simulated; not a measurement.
{"formula": "TiCoRhSi", "space_group": "F-43m", "property": "plasma frequency and Fermi velocity", "method": {"name": "r²SCAN", "program": "The DFT code and BoltzTraP2 26.3.1", "known_error": "In our tests on 28 metals, its plasma frequencies missed the measured ones by 13% in the median and were mostly too high, most of all in the magnets Fe and FeSn, at 1.7 and 2.6 times the measured."}, "notes": ["BoltzTraP2 interpolated the bands from 328 irreducible k-points. The sums over the Fermi surface are at 300 K, without spin–orbit coupling. The plasma frequency is Drude's, unscreened. All electrons are taken to have one mean free path λ, which isn't calculated. Correlations that make electrons heavier are left out.", "These are the figures of the magnetic order that is given, and can change much with that order.", "The remaining notes are on the crystal's structure and ground state.", "r²SCAN puts the magnetic metals Cr, Fe and Co too low in energy beside many of their compounds, so one that has been made can seem unstable, most of all where that element is among its competing phases.", "r²SCAN can give a metal moments that are too large, or that the real one lacks, and can choose the wrong order."], "caution": "Some of these results are doubtful; see the notes after them.", "structure": {"cell": {"a": 5.906}, "sites": [["Ti", "4a", 0, 0, 0], ["Co", "4c", 0.25, 0.25, 0.25], ["Rh", "4d", 0.75, 0.75, 0.75], ["Si", "4b", 0.5, 0.5, 0.5]], "relaxed_in": "r²SCAN", "starting_structure": "a calculated one from the Open Quantum Materials Database"}, "values": {"plasma_frequency_eV": 0.82, "rms_fermi_velocity_1e5_m_per_s": 1.69, "resistivity_times_mean_free_path_1e-16_ohm_m2": 133, "spin_polarisation_of_current_percent": 100}, "ground_state": {"method": "r²SCAN", "program": "dft", "energy_above_hull_meV_per_atom": 40, "magnetic_order": "ferromagnetic"}, "notes_on_the_results": {"notes": ["The mean plasma frequency is 0.82 eV for the majority spin and 0.00 eV for the minority spin, which add in squares. In these sums the two spins have 0.12 and 0.00 states per eV and atom. With one relaxation time, the current's spin polarisation is 100%, in favour of the majority spin.", "In this method it has few carriers, whose number rests on a slight overlap of the bands, so these figures are only rough."]}, "run_times": {"this_property": ["r²SCAN single point with band energies, 5 runs (4 atoms, 16×16×16 k-mesh, spin-polarised): from 22 s (bands at 328 k-points) to 31 s (bands at 320 k-points) on 4 vCPUs (AMD EPYC), summing to 2.1 min.", "BoltzTraP2, band interpolation and Boltzmann transport, 3 runs (4 atoms, 6 bands): from 3 s (56 irreducible k-points) to 6 s (328 irreducible k-points) on 4 vCPUs (AMD EPYC), summing to 12 s.", "Together these used 9.3 vCPU-minutes."]}}